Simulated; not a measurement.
{"formula": "Lu3ScO6", "space_group": "R-3", "property": "point defect", "of": {"defect": "Cr on Sc's site", "site": ["Sc", "3a", 0, 0, 0]}, "method": {"name": "HSE06 supercell at one k-point, with the atoms held where r²SCAN left them after a search in PBEsol, and corrected for its size", "program": "VASP 6.6.1, with our DFT code for the band gap and the permittivities, and pydefect 0.10.1 for the correction", "known_error": "Twelve levels of V to Ni in five semiconductors, none an oxide or halide, lay 0.2 eV too near the valence band on average and up to 0.75."}, "notes": ["VASP then ran HSE06 on five of the defect's structures and on the perfect cell, with the atoms held. Those are the states that were stable in r²SCAN or might become so, with any other spin that lay lowest in PBEsol but that neither of the two could hold, and the hybrid hasn't tested any other charge. The valence-band top is the perfect cell's highest level, moved by r²SCAN's step from its k-point to the true top, and the gap of 6.0 eV is HSE06's by our DFT code.", "Only the nearest neighbours are listed, so longer bonds may be left out.", "The remaining notes are on the crystal's structure and ground state.", "The gap in r²SCAN is typically 20 to 30% too narrow, by our tests."], "caution": "Some of these results are doubtful; see the notes after them.", "values": {"host_band_gap_eV": 5.95, "stable_charges": [2, 1, 0, -1], "transition_levels": [{"charges": "+2/+1", "above_valence_band_eV": 0.24, "below_conduction_band_eV": 5.71}, {"charges": "+1/0", "above_valence_band_eV": 1.57, "below_conduction_band_eV": 4.38}, {"charges": "0/-1", "above_valence_band_eV": 5.41, "below_conduction_band_eV": 0.54}]}, "structure": {"cell": {"a": 9.266, "c": 10.786}, "sites": [["Lu", "18f", 0.0411, 0.2666, 0.2062], ["Sc", "3a", 0, 0, 0], ["Sc", "3b", 0, 0, 0.5], ["O", "18f", 0.0258, 0.2112, 0.4024], ["O", "18f", 0.0279, 0.1865, 0.8771]], "relaxed_in": "r²SCAN", "starting_structure": "a guess, made by putting other elements into another crystal's structure, and relaxing or resizing it with learned potentials"}, "ground_state": {"method": "r²SCAN", "program": "our DFT code", "energy_above_hull_meV_per_atom": 0, "magnetic_order": "none"}, "notes_on_the_results": {"notes": ["Charges from +3 to −1 were calculated, in a supercell of 80 atoms whose images lie 10.8 Å apart. There, at one mean-value k-point, away from Γ, VASP relaxed 32 defect structures with PBEsol, and then, with r²SCAN, the best at each charge that the defect held. A relaxation stops, often at its first step in the second functional, once it is predicted to gain under 4 meV more in the first or 8 meV in the second, and that gain is counted. One that runs out of steps may have up to 50 meV left. The size correction (after Kumagai and Oba) uses a static permittivity of 11.4 to 13.1 by axis. Of two sites it is on the one that is lowest at a charge of +3, by 0.78 eV in PBEsol. Its other charges were started only there, and on another site its levels may differ.", "As the Fermi level rises through the gap, the defect's charge goes from +2 to +1, then 0, then −1. (+2/+1) lies 0.24 eV above the valence-band top and 5.71 eV below the conduction-band bottom. (+1/0) lies 1.57 eV above the valence-band top and 4.38 eV below the conduction-band bottom. (0/−1) lies 5.41 eV above the valence-band top and 0.54 eV below the conduction-band bottom.", "Counting from the valence-band top, the study from r²SCAN's energies, in the same gap, has (+3/+2) at 0.22 eV; (+2/+1) at 0.91 eV; (+1/0) at 1.94 eV; (0/−1) at 5.62 eV.", "At a charge of +2, with one unpaired electron and 88% of the atoms' spin on one Cr, it has 6 O at 1.87 to 1.91 Å, where Sc had 6 O at 2.09 Å. At a charge of +1, with two unpaired electrons and 95% of the atoms' spin on one Cr, it has 6 O at 1.91 to 1.97 Å, where Sc had 6 O at 2.09 Å. At a charge of 0, with three unpaired electrons and 99% of the atoms' spin on one Cr, it has 6 O at 2.01 Å, where Sc had 6 O at 2.09 Å. At a charge of −1, with four unpaired electrons and 96% of the atoms' spin on one Cr, it has 6 O at 2.06 to 2.25 Å, where Sc had 6 O at 2.09 Å.", "At a charge of +2, HSE06 leaves a force of 0.7 eV/Å, net of any in the perfect cell, on an atom, so that state might gain up to some tenths of an eV by relaxing.", "At a charge of +1 and −1 at least one starting structure didn't settle, or rearranged the whole cell, and is left out. Where Cr has a partly filled d or f shell, its levels are less sure, since its structures and spins come from semilocal functionals, and a hybrid too can misplace such a shell. That near the valence-band top, and at so high a charge, (+2/+1) may not lie in the gap at all, given the error of the correction for the cell's size.", "In the study in r²SCAN, the last electron at a charge of −1 is bound hardly more deeply, if at all, than one that traps itself in the perfect crystal, which gains 0.33 eV with its self-interaction avoided. So it may belong or pass to the host, and that charge may not be stable. HSE06 often makes so wide a gap too narrow, by a few tenths of an eV or, in the widest, by over 2 eV, so levels may lie further from one edge or both than is given, and one just inside the true gap may be missed."]}, "run_times": {"this_property": ["Our DFT code, r²SCAN single point (20 atoms, 54 k-points): 12 s on 4 vCPUs (AMD EPYC).", "Our DFT code, HSE06 single point (20 atoms, 3×3×3 k-mesh): 44 s on 16 vCPUs (AMD EPYC).", "Our DFT code, r²SCAN single point with band energies (20 atoms, 81 k-points, bands at 4 k-points): 15 s on 4 vCPUs (AMD EPYC).", "Our DFT code, r²SCAN DFPT Γ-point phonons, permittivity and Born charges with their ground state (20 atoms, 54 k-points, further k-points of its own for the field's response): 61 s on 16 vCPUs (AMD EPYC).", "pydefect, finite-size charge corrections, 28 runs: 1 to 3 s each on 4 vCPUs, summing to 65 s.", "Its runs, timed or not, include those on the perfect crystal, and the semilocal search for the defect's structures."]}}